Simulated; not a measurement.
{"what": "The least recoil energy that knocks MoCl₂ off a surface, as in sputtering and in the ion step of plasma atomic layer etching", "surface": "bare Mo(100), then modified (added Cl: 8 in the cell, or 10.1 per nm²)", "kick": "It's given to the group MoCl₂, led by its Mo, with ligands that it shared with its neighbours, along the outward normal. All its atoms get the same velocity, whereas a real collision usually hits one. Of a recoil of the Mo alone, only 58% would be the motion of the group as a whole, so its threshold could be quite different.", "series": "Other records change the material, its ending, the modifier, its coverage, the kicked atoms or the angle.", "method": "Born–Oppenheimer molecular dynamics in plane-wave PAW DFT, with r²SCAN in VASP, a cutoff of 400 eV and no dipole correction. It has a shifted 2×2 mesh, Gaussian smearing of 0.2 eV, whose free energy it follows, and the PAW files Cl and Mo.", "search": "The kicked atoms are given one common velocity, and the rest start still, at 0 K. Velocity Verlet moves them on VASP's forces, with no thermostat and a time step that keeps each move under about 0.1 Å. As bonds stretch, the electrons are solved again from spin-polarised starts, and a lower state is taken. A trial near the threshold then goes back to about where that state became the lower. The energy that it still gains is added to the outward motion of the kicked atoms and their ligands. A trial ends once the leading atom has turned back, or has come clear, with whatever it carries, by 2.5 Å more than the covalent radii's sum and at least 4 Å, or by 0.8 Å less once it's over the whole slab and pulled by under 0.2 eV/Å. One that does neither in 1.6 ps or 700 steps, or that nears the slab's next image, counts as not leaving. One that is clear counts as leaving if it has energy to spare. That is its kinetic energy along the normal, less the binding that remains and the numerical drift of the total energy, of which a hot molecule, or one with atoms that weren't kicked, is charged only its rise's share. The binding comes from the slab and the fragment calculated apart, each neutral and as it stands. Kicks are tried until one that takes it off and one that doesn't lie within 6%. That assumes that a stronger kick never does less, which can fail where the atom runs into others or can take them with it. Where that seemed likely, a weaker kick was tried too.", "limits": "This is one site and one direction, and counts only the first flight. What leaves is taken to be neutral, and the electrons stay in their lowest state that was found. Their total spin is free to change, which a real flight may be too quick for, and would then cost more. There are no vibrations, which would spread the threshold, and no spin–orbit coupling, which would lower it for a heavy open-shell atom. It isn't the ion energy at which sputtering begins, since an ion passes on only part of its energy, and that has to be turned outwards.", "check_against_measurements": "Three thresholds in r²SCAN were checked against electron-beam damage. A threshold's largest part is the energy to free an atom, which was checked by 24 elements' cohesive energies, without zero-point or spin–orbit terms. In r²SCAN those are a mean of 0.36 eV (6%) off, and the differences between elements 0.51 eV (25%), of which 94% have the right sign. The three thresholds meet the marks that were set beforehand, but those differences miss theirs, of 20%, so a comparison between elemental solids is rough. Mo's own cohesive energy is 5.70 eV, 16.5% under the measured one (Kittel, 2005). Its bonds to other elements weren't checked.", "slab": "Mo₅₆Cl₈, over 79 Å². The slab was cut from the bulk crystal, with 7 atomic layers. The lowest 2 are held at the bulk's places. The modified layer is the lowest, in r²SCAN+rVV10 in our DFT code, of those that learned potentials proposed after 17,985 trial structures. A plasma leaves a layer that is less ordered, and often thicker. Its lattice is r²SCAN+rVV10's, from our DFT code. Its free atoms were relaxed in r²SCAN in VASP, to a largest force of 0.03 eV/Å.", "threshold_in_r²SCAN": {"eV": 6.04, "between_eV": [5.874, 6.197], "found": "as the middle of those two kicks, to within 2.7%", "the_Mo_leaves_just_above_it_as": "MoCl₂", "ratio_to_the_frozen_removal_energy": 0.85}, "the_kicked_atoms": {"about": "In r²SCAN, before the kick. Bonds are judged by distance, up to 1.25 times the covalent radii's sum, but none is counted between a compound's cations, and only one for an H on a non-metal. Bader's charges scatter by about 0.1 e between like atoms.", "kicked_mass_Da": 166.9, "depth_of_the_Mo_under_the_highest_atom_Å": 1.86, "bonds_to_the_rest_Å": {"Mo–Mo": [2.69, 2.69, 2.69, 2.69, 3.09, 3.14, 3.14, 3.14, 3.14], "Cl–Mo": [2.44, 2.44]}, "bonds_within_the_group_Å": {"Mo–Cl": [2.44, 2.44]}, "Bader_charges_e": {"the_kicked_Mo": 0.45, "the_whole_group": -0.55, "mean_of_the_atoms_that_hold_it": {"Mo": 0.21}}}, "frozen_removal_energy": {"about": "The energy to take the kicked atoms far away with every atom frozen, theirs and the slab's, as single points on the r²SCAN structure. The slab and the free atoms are each neutral, and each the lowest that a few starting spins led to. The other methods start from r²SCAN's electronic states, and only rVV10 has long-range dispersion. Nothing relaxes, so it's more than a desorption energy.", "eV": {"r²SCAN": 7.08, "r²SCAN+rVV10": 7.89, "PBEsol": 8.61, "RPBE": 5.77}, "the_methods": "agree that it costs energy", "spread_eV": 2.85, "spread_%_of_r²SCAN's": 40.2, "moments_in_r²SCAN_μB": {"free MoCl₂": 4, "the slab that is left": 0.01}}, "trials_in_r²SCAN": [{"kick_eV": 5.874, "outcome": "the Mo turned back", "after_fs": 897, "steps_calculated": 205, "highest_rise_of_the_group's_centre_Å": 4.21, "drift_of_the_total_energy_%_of_the_kick": -4.9}, {"kick_eV": 6.197, "outcome": "MoCl₂ leaves", "after_fs": 476, "steps_calculated": 111, "highest_rise_of_the_group's_centre_Å": 4.56, "kinetic_energy_along_the_normal_eV": 0.3, "binding_that_remains_eV": 0.16, "spare_eV": 0.23, "gained_by_changes_of_spin_state_eV": 0.42, "drift_of_the_total_energy_%_of_the_kick": -1.5}, {"kick_eV": 6.703, "outcome": "MoCl₂ leaves", "after_fs": 376, "steps_calculated": 89, "highest_rise_of_the_group's_centre_Å": 4.6, "kinetic_energy_along_the_normal_eV": 0.66, "binding_that_remains_eV": 0.17, "spare_eV": 0.58, "gained_by_changes_of_spin_state_eV": 0.44, "drift_of_the_total_energy_%_of_the_kick": -1.4}, {"kick_eV": 10.21, "outcome": "MoCl₂ leaves", "after_fs": 194, "steps_calculated": 59, "highest_rise_of_the_group's_centre_Å": 4.65, "kinetic_energy_along_the_normal_eV": 3.66, "binding_that_remains_eV": 0.17, "spare_eV": 3.67, "gained_by_changes_of_spin_state_eV": 0.05, "drift_of_the_total_energy_%_of_the_kick": -1.8}], "tests_of_the_method": {"The frozen removal energy in r²SCAN on a shifted 4×4 mesh": {"eV": 7.07, "difference_eV": -0.01, "difference_%": -0.1}}, "structure": {"about": "In Å, with atoms counted from 0.", "cell": [[8.893, 0.0, 0.0], [0.0, 8.893, 0.0], [0.0, 0.0, 25.2]], "symbols": ["Mo", "Mo", "Mo", "Mo", "Mo", "Mo", "Mo", "Mo", "Mo", "Mo", "Mo", "Mo", "Mo", "Mo", "Mo", "Mo", "Mo", "Mo", "Mo", "Mo", "Mo", "Mo", "Mo", "Mo", "Mo", "Mo", "Cl", "Cl", "Mo", "Mo", "Mo", "Mo", "Mo", "Mo", "Mo", "Mo", "Mo", "Mo", "Cl", "Cl", "Mo", "Mo", "Mo", "Mo", "Mo", "Mo", "Mo", "Mo", "Mo", "Mo", "Cl", "Cl", "Mo", "Mo", "Mo", "Mo", "Mo", "Mo", "Mo", "Mo", "Mo", "Mo", "Cl", "Cl"], "positions": [[0.0, 2.223, 2.0], [2.223, 4.446, 2.0], [0.0, 6.67, 2.0], [2.223, 0.0, 2.0], [4.446, 2.223, 2.0], [6.67, 4.446, 2.0], [4.446, 6.67, 2.0], [6.67, 0.0, 2.0], [0.0, 0.0, 3.572], [2.223, 2.223, 3.572], [0.0, 4.446, 3.572], [2.223, 6.67, 3.572], [4.446, 0.0, 3.572], [6.67, 2.223, 3.572], [4.446, 4.446, 3.572], [6.67, 6.67, 3.572], [0.0, 6.67, 5.121], [0.0, 2.223, 5.121], [0.0, 4.447, 6.714], [0.0, 0.0, 6.714], [0.0, 2.223, 8.261], [0.0, 6.67, 8.261], [0.0, 0.0, 9.833], [0.0, 4.447, 9.833], [0.001, 6.67, 11.352], [0.001, 2.224, 11.352], [-1.111, 1.112, 13.214], [1.112, 7.782, 13.214], [2.223, 8.893, 5.121], [2.223, 4.446, 5.121], [2.223, 6.67, 6.714], [2.223, 2.223, 6.714], [2.223, 4.447, 8.261], [2.223, 8.893, 8.261], [2.223, 2.223, 9.833], [2.223, 6.67, 9.832], [2.224, 8.894, 11.352], [2.224, 4.447, 11.352], [1.112, 3.336, 13.214], [3.335, 10.005, 13.214], [4.446, 11.116, 5.121], [4.446, 6.67, 5.121], [4.446, 8.893, 6.714], [4.446, 4.447, 6.714], [4.446, 6.67, 8.261], [4.446, 11.116, 8.261], [4.446, 4.447, 9.832], [4.446, 8.893, 9.832], [4.447, 11.117, 11.352], [4.447, 6.67, 11.352], [3.335, 5.559, 13.214], [5.559, 12.228, 13.214], [6.67, 4.447, 5.121], [6.669, 0.0, 5.121], [6.669, 2.223, 6.714], [6.669, -2.223, 6.714], [6.669, 0.0, 8.261], [6.669, 4.447, 8.261], [6.67, -2.223, 9.833], [6.67, 2.223, 9.833], [6.67, 4.447, 11.352], [6.67, 0.001, 11.352], [5.558, -1.111, 13.214], [7.782, 5.559, 13.214]], "held_atoms": [0, 1, 2, 3, 4, 5, 6, 7, 8, 9, 10, 11, 12, 13, 14, 15], "kicked_atoms": [24, 27, 63], "direction_of_the_kick": [0, 0, 1], "moves_of_over_0.2_Å_by_the_end_of_the_trial_at_6.197_eV": {"Mo 24": [0.0, 0.0, 4.94], "Cl 26": [0.72, -0.57, -0.14], "Cl 27": [0.36, 0.36, 4.06], "Mo 37": [-0.15, 0.14, -0.06], "Cl 38": [-0.71, 0.55, -0.13], "Cl 50": [-0.57, 0.72, -0.14], "Mo 61": [0.14, -0.15, -0.06], "Cl 62": [0.55, -0.71, -0.13], "Cl 63": [-0.37, -0.37, 4.05]}}, "run_times": ["r²SCAN relaxation in VASP (64 atoms): 1,664 s on 32 vCPUs (AMD EPYC).", "single point in VASP (r²SCAN), 7 runs (61 to 64 atoms): 189 to 3,162 s each on 32 vCPUs (AMD EPYC, Intel Xeon).", "single points of a free atom or molecule in VASP, in several spin states (r²SCAN), 4 runs (3 atoms): 251 to 353 s each on 16 vCPUs (AMD EPYC, Intel Xeon).", "a leg of a r²SCAN trajectory in VASP, 18 runs (64 atoms): 4,070 to 9,342 s each on 32 vCPUs (AMD EPYC, Intel Xeon).", "single points in VASP (r²SCAN, r²SCAN+rVV10, PBEsol, RPBE), 2 runs (61 to 64 atoms): 293 to 336 s each on 32 vCPUs (AMD EPYC).", "single points of a free atom or molecule in VASP, in several spin states (r²SCAN, r²SCAN+rVV10, PBEsol, RPBE) (3 atoms): 421 s on 16 vCPUs (Intel Xeon).", "r²SCAN single point in VASP, with Bader's charges by critic2 (64 atoms): 304 s on 32 vCPUs (AMD EPYC)."]}